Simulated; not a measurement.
{"formula": "Ag2ZnSnS4", "space_group": "I-4", "property": "point defect", "of": {"defect": "Sr on Ag's site", "site": ["Ag", "2c", 0, 0.5, 0.25]}, "method": {"name": "HSE06 supercell at one k-point, with the atoms held where r²SCAN left them after a search in PBEsol, and corrected for its size", "program": "VASP 6.6.1, with our DFT code for the band gap and the permittivities, and pydefect 0.10.1 for the correction"}, "notes": ["Charges from +1 to −1 were calculated, in a supercell of 48 atoms whose images lie 10.7 Å apart. There, at one mean-value k-point, away from Γ, VASP relaxed eleven defect structures with PBEsol, and then, with r²SCAN, the best at each charge that the defect held. A relaxation stops, often at its first step in the second functional, once it is predicted to gain under 4 meV more in the first or 8 meV in the second, and that gain is counted. One that runs out of steps may have up to 50 meV left. The size correction (after Kumagai and Oba) uses a static permittivity of 9.5 to 9.9 by axis. Of two sites it is on the one that is lowest at a charge of +1, by 0.14 eV in PBEsol. Its other charges were started only there, and on another site its levels may differ.", "Only the nearest neighbours are listed, so longer bonds may be left out.", "A shallow level's depth isn't the hybrid's own, since the model takes its mass and permittivity from the study in r²SCAN.", "The remaining notes are on the crystal's structure and ground state.", "r²SCAN puts Cu's and Ag's filled d levels too high, so such a compound's gap is typically 0.6 to 1.1 eV too narrow, and can close."], "caution": "Some of these results are doubtful; see the notes after them.", "structure": {"cell": {"a": 5.818, "c": 10.861}, "sites": [["Ag", "2a", 0, 0, 0], ["Ag", "2c", 0, 0.5, 0.25], ["Zn", "2b", 0, 0, 0.5], ["Sn", "2d", 0, 0.5, 0.75], ["S", "8g", 0.2238, 0.2448, 0.6213]], "relaxed_in": "r²SCAN", "starting_structure": "a calculated one from the Alexandria database"}, "values": {"host_band_gap_eV": 1.63, "stable_charges": [1, 0], "transition_levels": [{"charges": "+1/0", "above_valence_band_eV": 1.61, "below_conduction_band_eV": 0.03, "kind": "shallow donor"}]}, "ground_state": {"method": "r²SCAN", "program": "our DFT code", "energy_above_hull_meV_per_atom": 0, "magnetic_order": "none"}, "notes_on_the_results": {"notes": ["VASP then ran HSE06 on two of the defect's structures and on the perfect cell, with the atoms held. Those are the states that were stable in r²SCAN or might become so, and the hybrid hasn't tested any other charge. The valence-band top is the perfect cell's highest level, moved by r²SCAN's step from its k-point to the true top, and the gap of 1.6 eV is HSE06's by our DFT code. These values leave out spin–orbit coupling, which hardly changes the ground state's gap.", "As the Fermi level rises through the gap, the defect's charge goes from +1 to 0. (+1/0) is shallow: no deeper state of its electron was found, and a hydrogen-like model with a calculated band mass of 0.17 free-electron masses binds it by roughly 0.026 eV. No negative state was found to be stable in the gap.", "Counting from the valence-band top, the study from r²SCAN's energies, in the same gap, has (+1/0) shallow, about 0.026 eV from the conduction-band bottom by a hydrogen-like model.", "At a charge of +1, it has 4 S at 2.84 Å, where Ag had 4 S at 2.56 Å.", "In HSE06 some of the charge is in a band at a charge of 0, so that state is left out.", "At a charge of −1 the extra electrons spread widely from each of the search's usual starting structures that settled in PBEsol, whose conduction band lies too low. So four distorted starting structures were relaxed again at a k-point where that band lies 0.39 eV higher. None gave a settled structure with those electrons localised in the gap. A DX centre isn't ruled out.", "These further numbers aren't settled. A state at a charge of 0 isn't counted, since some of the charge is in a band. If it is counted, then by HSE06's own states, at +1 and 0, (+1/0) lies 0.59 eV inside the conduction band. The energy of so spread an electron depends on the cell. At its one k-point, the perfect crystal's lowest empty level lies 0.85 eV above the conduction-band bottom, and the electron gains up to 0.12 eV by exchange with itself."], "on_the_method": {"known_error": "Twenty donors' levels were 0.13 eV from measured ones on average, but the eight deeper than 0.1 eV were 0.3 off and the worst 1.2."}}, "run_times": {"this_property": ["Our DFT code, r²SCAN single point (8 atoms, 4×4×4 k-mesh): 9 s on 4 vCPUs (AMD EPYC).", "Our DFT code, HSE06 single point with band energies (8 atoms, 75 k-points, bands at 1 k-point): 49 s on 16 vCPUs (AMD EPYC).", "Our DFT code, r²SCAN single point with band energies (8 atoms, 5×5×5 k-mesh, bands at 4 k-points): 9 s on 4 vCPUs (AMD EPYC).", "Our DFT code, r²SCAN DFPT Γ-point phonons, permittivity and Born charges with their ground state (8 atoms, 128 k-points, 432-point k-mesh for the density and further k-points of its own for the field's response): 92 s on 16 vCPUs (AMD EPYC).", "pydefect, finite-size charge corrections, 15 runs: 2 to 4 s each on 4 vCPUs, summing to 36 s.", "Its runs, timed or not, include those on the perfect crystal, and the semilocal search for the defect's structures."]}}